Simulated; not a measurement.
{"material": "amorphous SiO₂/largely crystalline HfO₂ with an oxide layer of 75% Tl and 25% Lu", "family": "dipole layers between amorphous silica and largely crystalline hafnia", "design": {"dopant": "Tl", "codopant": "Lu", "share": 25}, "added_cations_1e14_per_cm2": {"Lu": 1.81, "Tl": 5.44}, "method": "Learned potentials made this structure. NEP89 quenched the two films, and PET-MAD relaxed them, and then, with every mass set to 25 u, melted the middle of the stack at 5000 K, held it at 3200 K for 4.5 ps, cooled it to 1400 K in 9 ps and then to 100 K, and relaxed it. r²SCAN at 500 eV (PAW, Γ point, dipole correction) then relaxed it for up to 12 steps, towards 0.12 eV/Å. Atoms tagged 0 stayed where the potentials put them, and those tagged 2 moved as one body. The undoped stacks' and crystalline oxides' values were calculated beforehand in the DFT code, with the same PAW files. A threshold shift is the vacuum step of a blank, which is the same stack with a layer of HfO₂, less this stack's.", "check_against_measurements": "This method missed its check: for six elements, differences between mean shifts were 0.32 V off, where 0.25 was allowed and predicting no change gives 0.44. That supports a large change's direction, and not its size. The other quantities are unchecked. No measured shift was compared for Lu. No measured shift was compared for Tl.", "limits": "There is no silicon channel, gate metal or fixed charge, and the layer was put at the interface by hand. The potentials have no explicit long-range electrostatics. PET-MAD's energies favour large dipoles more than r²SCAN's do, so it probably exaggerates differences between layers. The slab's free faces can set its gap. The melt's height is fixed by an assumed volume for each oxide, which the added thickness mostly repeats.", "note": "This is one small glass. Its step scatters from glass to glass by 0.6 to 1.2 V, depending on the layer, so only the mean of many is a prediction. A state's shares are as the DFT code divides it among the atoms, and another division would give other shares.", "zero_of_the_shifts": "The blank only adds HfO₂ to HfO₂, which should shift nothing, yet its vacuum step lies 0.26 ± 0.05 V from that of the stack with no layer, for an unknown cause. So the zero of these shifts is unsure by about that much, and those from the blank were mostly more negative than the measured ones.", "threshold_shift_of_all_cells_V": {"mean": -0.872, "standard_error": 0.071, "cells": 125, "mean_from_the_stack_with_no_layer": -0.607}, "r2SCAN": {"vacuum_step_hafnia_less_silica_eV": -1.135, "slab_gap_eV": 3.36, "highest_filled_state_shares": {"Si": 0.01, "O": 0.62, "Hf": 0.02, "Lu": 0.01, "Tl": 0.33}, "lowest_empty_state_shares": {"Si": 0.01, "O": 0.38, "Hf": 0.09, "Lu": 0.01, "Tl": 0.52}, "threshold_shift_V": -0.777, "largest_force_left_eV_per_angstrom": 0.08, "dopants": {"Lu": {"effective_coordination_number": 5.38, "oxygen_bond_angstrom": 2.197, "share_of_its_oxygens_on_Si": 0.2, "share_of_its_oxygens_on_Hf": 0.8}, "Tl": {"effective_coordination_number": 2.94, "oxygen_bond_angstrom": 2.616, "share_of_its_oxygens_on_Si": 0.56, "share_of_its_oxygens_on_Hf": 0.44}}, "Si_O_Si_bridges": 46, "oxygens_on_one_Si": 4, "O_O_bonds": 0}, "structure_from_the_learned_potentials": {"cell_angstrom": [10.5, 10.5, 29.0], "elements": "Si Si O O O O Si Si O Si Si Si O O Si O O O O O Si Si Si O Si Si O O Si Si O Si O O O O O Si Si O O O O O O O O O O O Si O Si O O O Si O O O Si O O O O O O O O Si Si O O O O O O O O Hf Hf O Hf Hf O O Hf O O Hf Hf O O O Hf O O O O O O O Hf O O Hf Hf Hf Hf O O Hf Hf O O O Hf Hf O O O O O O Hf O O Hf Hf O O O O Hf O O Hf O O O Hf O Hf O O O Lu O Lu Tl Tl O Tl O Tl Tl Tl O", "tags": "01010001011101111101010101100000111011110001101110110101101000011001101012222211222222211221121212121111111222211221222111212212121221111122111111111111111111", "positions_angstrom": [[0.085, 1.847, 6.254], [1.01, 8.075, 9.242], [5.733, 1.923, 8.917], [1.237, 2.57, 11.188], [9.48, 2.924, 5.623], [9.494, 8.159, 6.194], [8.336, 3.964, 6.25], [2.203, 8.144, 11.963], [6.788, 7.422, 5.965], [2.816, 2.956, 11.326], [6.833, 1.633, 10.062], [3.445, 0.416, 13.223], [6.843, 3.628, 5.676], [3.434, 7.259, 11.389], [4.965, 7.429, 11.013], [5.594, 7.992, 17.982], [5.807, 6.103, 11.381], [10.011, 8.818, 13.047], [8.656, 5.58, 6.146], [7.873, 7.159, 12.802], [0.212, 9.227, 6.546], [10.413, 3.494, 11.34], [4.4, 2.756, 8.522], [9.271, 2.712, 12.183], [8.275, 7.118, 6.626], [8.819, 7.152, 9.682], [1.305, 8.677, 10.719], [4.267, 8.167, 5.183], [3.259, 9.254, 5.933], [3.869, 7.798, 8.302], [1.657, 8.867, 5.822], [5.261, 3.991, 5.937], [7.358, 2.32, 13.988], [8.224, 5.88, 10.491], [1.615, 6.92, 12.881], [4.216, 2.88, 5.312], [5.562, 8.57, 11.947], [6.145, 10.041, 12.158], [7.357, 5.938, 11.858], [3.594, 3.132, 9.898], [1.594, 2.156, 5.705], [10.28, 0.24, 6.058], [2.362, 7.375, 8.73], [4.964, 7.917, 9.482], [2.743, 9.496, 12.699], [8.092, 7.309, 8.247], [8.336, 1.61, 9.418], [3.372, 1.684, 12.173], [6.801, 2.692, 11.29], [3.715, 9.208, 7.504], [7.704, 3.012, 12.624], [8.632, 8.44, 10.679], [5.203, 6.975, 5.862], [7.53, 4.636, 12.772], [8.313, 3.641, 7.831], [7.625, 9.805, 12.797], [8.633, 8.548, 12.339], [0.012, 2.103, 7.856], [10.39, 6.922, 9.383], [4.516, 6.73, 7.302], [3.172, 1.799, 5.982], [5.078, 5.465, 5.237], [3.427, 1.845, 7.593], [0.288, 4.853, 12.125], [9.912, 3.735, 9.836], [3.462, 0.288, 5.426], [4.916, 3.97, 7.549], [5.098, 0.199, 13.22], [6.351, 0.234, 10.726], [9.313, 2.744, 8.724], [1.663, 5.266, 12.912], [0.502, 9.185, 8.164], [10.496, 10.006, 16.618], [4.447, 4.323, 22.004], [1.97, 2.568, 23.762], [4.779, 6.072, 23.816], [10.029, 2.565, 23.816], [1.97, 6.07, 23.762], [2.785, 0.716, 14.645], [9.604, 6.095, 18.499], [3.336, 9.569, 22.289], [7.219, 9.571, 23.76], [5.924, 7.818, 23.39], [0.673, 4.315, 23.391], [4.447, 0.82, 22.005], [1.919, 7.82, 21.803], [0.672, 7.816, 23.39], [8.22, 0.787, 18.032], [8.335, 9.62, 20.119], [0.675, 0.816, 23.392], [8.587, 9.568, 22.289], [2.847, 0.45, 18.068], [4.597, 6.037, 16.149], [9.699, 0.817, 22.004], [4.187, 2.402, 18.312], [7.169, 7.816, 21.803], [0.143, 4.07, 18.661], [1.97, 9.568, 23.762], [0.578, 9.501, 19.879], [7.221, 6.071, 23.763], [8.327, 2.533, 20.088], [3.119, 9.531, 20.193], [6.759, 4.27, 19.645], [2.453, 5.224, 17.936], [5.404, 0.773, 18.014], [1.734, 7.776, 19.649], [1.783, 4.577, 19.711], [3.336, 6.072, 22.289], [5.922, 0.819, 23.391], [4.778, 9.569, 23.816], [7.217, 2.568, 23.761], [4.396, 9.516, 18.556], [9.653, 9.528, 18.368], [10.03, 6.066, 23.814], [1.919, 4.319, 21.806], [8.357, 7.84, 18.171], [8.586, 2.566, 22.29], [8.586, 6.067, 22.288], [4.776, 2.572, 23.817], [5.804, 6.09, 19.631], [5.107, 4.166, 18.157], [0.248, 1.262, 18.717], [9.697, 4.315, 22.005], [2.817, 2.597, 19.919], [3.336, 2.571, 22.289], [7.169, 0.818, 21.804], [2.84, 2.79, 16.841], [5.921, 4.32, 23.392], [9.315, 2.58, 18.12], [7.166, 4.32, 21.806], [5.731, 2.479, 19.897], [1.919, 0.821, 21.804], [9.697, 7.818, 22.002], [6.959, 7.812, 19.631], [9.99, 5.71, 16.554], [0.53, 6.136, 20.037], [6.954, 0.818, 19.662], [3.126, 6.124, 20.176], [4.448, 7.821, 22.002], [10.029, 9.566, 23.816], [1.749, 0.638, 19.768], [8.268, 6.037, 20.128], [4.331, 6.174, 18.084], [3.08, 7.946, 18.119], [0.315, 7.751, 18.17], [10.402, 2.584, 16.379], [1.502, 1.056, 16.386], [1.75, 4.813, 14.437], [1.155, 4.357, 16.404], [4.574, 8.072, 15.18], [0.857, 7.818, 15.593], [5.812, 9.576, 19.978], [7.072, 0.467, 15.464], [8.032, 4.262, 18.063], [4.425, 3.924, 14.863], [7.69, 5.292, 15.598], [10.313, 0.551, 13.699], [2.854, 4.405, 12.109]]}, "structure_after_r2SCAN": {"cell_angstrom": [10.5, 10.5, 29.0], "elements": "Si Si O O O O Si Si O Si Si Si O O Si O O O O O Si Si Si O Si Si O O Si Si O Si O O O O O Si Si O O O O O O O O O O O Si O Si O O O Si O O O Si O O O O O O O O Si Si O O O O O O O O Hf Hf O Hf Hf O O Hf O O Hf Hf O O O Hf O O O O O O O Hf O O Hf Hf Hf Hf O O Hf Hf O O O Hf Hf O O O O O O Hf O O Hf Hf O O O O Hf O O Hf O O O Hf O Hf O O O Lu O Lu Tl Tl O Tl O Tl Tl Tl O", "tags": "01010001011101111101010101100000111011110001101110110101101000011001101012222211222222211221121212121111111222211221222111212212121221111122111111111111111111", "positions_angstrom": [[0.085, 1.847, 6.254], [1.021, 8.089, 9.243], [5.733, 1.923, 8.917], [1.249, 2.573, 11.182], [9.48, 2.924, 5.623], [9.494, 8.159, 6.194], [8.336, 3.964, 6.25], [2.224, 8.2, 11.947], [6.788, 7.422, 5.965], [2.82, 2.992, 11.281], [6.852, 1.623, 10.038], [3.55, 0.469, 13.14], [6.843, 3.628, 5.676], [3.47, 7.31, 11.417], [4.993, 7.448, 11.011], [6.176, 8.239, 17.909], [5.827, 6.114, 11.375], [10.075, 8.822, 13.045], [8.656, 5.58, 6.146], [7.916, 7.184, 12.782], [0.212, 9.227, 6.546], [10.419, 3.483, 11.364], [4.4, 2.756, 8.522], [9.28, 2.693, 12.2], [8.275, 7.118, 6.626], [8.842, 7.166, 9.673], [1.343, 8.732, 10.69], [4.267, 8.167, 5.183], [3.259, 9.254, 5.933], [3.869, 7.798, 8.302], [1.657, 8.867, 5.822], [5.261, 3.991, 5.937], [7.327, 2.374, 13.994], [8.247, 5.898, 10.481], [1.584, 6.962, 12.799], [4.216, 2.88, 5.312], [5.643, 8.573, 11.927], [6.229, 10.046, 12.102], [7.382, 5.962, 11.844], [3.584, 3.162, 9.858], [1.594, 2.156, 5.705], [10.28, 0.24, 6.058], [2.362, 7.375, 8.73], [4.965, 7.924, 9.478], [2.789, 9.564, 12.657], [8.092, 7.309, 8.247], [8.348, 1.598, 9.392], [3.419, 1.741, 12.117], [6.819, 2.66, 11.286], [3.715, 9.208, 7.504], [7.715, 3.02, 12.614], [8.68, 8.457, 10.664], [5.203, 6.975, 5.862], [7.556, 4.647, 12.735], [8.313, 3.641, 7.831], [7.698, 9.833, 12.759], [8.703, 8.572, 12.323], [0.012, 2.103, 7.856], [10.414, 6.922, 9.381], [4.516, 6.73, 7.302], [3.172, 1.799, 5.982], [5.078, 5.465, 5.237], [3.427, 1.845, 7.593], [0.302, 4.819, 12.197], [9.901, 3.725, 9.859], [3.462, 0.288, 5.426], [4.916, 3.97, 7.549], [5.184, 0.256, 13.114], [6.421, 0.193, 10.65], [9.313, 2.744, 8.724], [1.725, 5.321, 12.853], [0.502, 9.185, 8.164], [10.997, 10.219, 16.562], [5.025, 4.58, 21.951], [2.549, 2.825, 23.709], [5.358, 6.33, 23.762], [10.608, 2.823, 23.763], [2.549, 6.327, 23.709], [2.975, 0.786, 14.589], [10.185, 6.341, 18.473], [3.915, 9.827, 22.236], [7.798, 9.828, 23.707], [6.503, 8.076, 23.337], [1.251, 4.572, 23.338], [5.025, 1.078, 21.952], [2.497, 8.078, 21.75], [1.25, 8.073, 23.337], [8.777, 1.04, 17.991], [8.908, 9.875, 20.068], [1.254, 1.073, 23.338], [9.166, 9.826, 22.235], [3.404, 0.67, 18.015], [5.182, 6.223, 16.087], [10.278, 1.074, 21.951], [4.751, 2.656, 18.238], [7.748, 8.073, 21.75], [0.722, 4.292, 18.638], [2.549, 9.825, 23.709], [1.162, 9.755, 19.828], [7.799, 6.329, 23.71], [8.891, 2.788, 20.041], [3.702, 9.787, 20.142], [7.326, 4.514, 19.595], [3.035, 5.457, 17.883], [5.969, 1.021, 17.945], [2.318, 8.026, 19.605], [2.369, 4.825, 19.663], [3.914, 6.329, 22.236], [6.5, 1.076, 23.338], [5.357, 9.826, 23.762], [7.795, 2.825, 23.707], [4.969, 9.761, 18.501], [10.217, 9.769, 18.344], [10.608, 6.324, 23.76], [2.498, 4.576, 21.752], [8.928, 8.083, 18.124], [9.164, 2.823, 22.237], [9.165, 6.324, 22.235], [5.355, 2.83, 23.764], [6.382, 6.34, 19.568], [5.686, 4.405, 18.123], [0.822, 1.507, 18.662], [10.275, 4.572, 21.952], [3.39, 2.847, 19.853], [3.915, 2.828, 22.235], [7.747, 1.076, 21.751], [3.401, 3.008, 16.766], [6.5, 4.578, 23.339], [9.866, 2.827, 18.084], [7.745, 4.578, 21.753], [6.293, 2.715, 19.848], [2.498, 1.078, 21.751], [10.276, 8.075, 21.948], [7.527, 8.056, 19.575], [10.581, 5.972, 16.537], [1.116, 6.38, 19.989], [7.514, 1.068, 19.615], [3.706, 6.37, 20.123], [5.026, 8.078, 21.949], [10.608, 9.824, 23.762], [2.324, 0.887, 19.719], [8.84, 6.293, 20.082], [4.917, 6.405, 18.016], [3.661, 8.182, 18.069], [0.893, 8.003, 18.139], [10.911, 2.82, 16.336], [1.979, 1.28, 16.4], [2.031, 4.928, 14.366], [1.698, 4.562, 16.386], [5.375, 8.273, 15.18], [1.538, 8.042, 15.653], [6.381, 9.822, 19.919], [7.584, 0.526, 15.456], [8.604, 4.519, 18.019], [4.852, 4.142, 14.657], [8.344, 5.541, 15.505], [10.514, 0.54, 13.701], [2.862, 4.474, 11.977]]}, "run_times": ["melt and quench of 2 cells with the learned potential PET-MAD, 64 runs (158 atoms): 1,978 to 5,809 s each on 4 vCPUs (AMD EPYC, Intel Xeon).", "r²SCAN relaxation, 126 runs (158 atoms): 113 to 1,008 s each on 16 vCPUs (AMD EPYC, Intel Xeon).", "HSE06 single point, 3 runs (158 atoms): 393 to 486 s each on 16 vCPUs (AMD EPYC)."]}